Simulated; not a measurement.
{"formula": "EuSb2O6", "space_group": "P-31m", "property": "relaxed structure and formation energy", "method": {"name": "r²SCAN", "program": "dft", "known_error": "On oxides and halides in our tests, it missed measured formation enthalpies by 0.07 eV per atom and volumes by 1% on average. Its competing phases and elements may have used any of our builds. Put on one zero, their energies agreed within 0.13 meV per atom in nine of ten, but about one magnetic run in fifty ended in another state."}, "notes": ["A learned potential took the relaxation's first steps, and DFT finished it. No distortion of lower symmetry was looked for, except any that an order of spins or orbitals brings, so the crystal may be unstable against one.", "The values with spin–orbit coupling rest on a further run, with no atom moved and the spins started along c. All the others leave it out.", "The hull is built from a list of measured and predicted phases of these elements, in the same method. Most of those were relaxed by a learned potential and then loosely by DFT, which in a few left the potential's cell as it was.", "Our list of phases has no other structure of this formula, so none was compared.", "r²SCAN can make the volume of a compound of divalent Eu 5% too small.", "Going by its formulas, the lowest mixture of competing phases holds more trivalent Eu than the crystal does. r²SCAN binds that ion too weakly, and so puts the crystal too low against that mixture, by up to about 70 meV per atom.", "r²SCAN can choose the wrong magnetic order in a metal."], "caution": "Some of these results are doubtful; see the notes after them.", "structure": {"cell": {"a": 5.321, "c": 5.282}, "sites": [["Eu", "1a", 0, 0, 0], ["Sb", "2d", "1/3", "2/3", 0.5], ["O", "6k", 0.3743, 0, 0.2908]], "relaxed_in": "r²SCAN", "before_relaxation": {"source": "a calculated one from the Open Quantum Materials Database", "space_group": "P-31m", "cell": {"a": 5.292, "c": 5.042}, "sites": [["Eu", "1a", 0, 0, 0], ["Sb", "2d", "1/3", "2/3", 0.5], ["O", "6k", 0.3721, 0, 0.2801]]}}, "values": {"formation_energy_eV_per_atom": -2.056, "energy_above_hull_meV_per_atom": 0, "cohesive_energy_eV_per_atom": 4.76, "band_gap_eV": 0.0, "states_at_fermi_level_per_eV_per_atom": null, "unenhanced_sommerfeld_coefficient_mJ_per_K2_per_mol_of_atoms": null, "density_g_per_cm3": 6.3, "volume_Å3_per_atom": 14.39, "magnetic_order": "antiferromagnetic", "kind_of_order_is_decided_in_this_method": false, "net_moment_μB_per_formula_unit": 0.0, "formation_energy_with_spin_orbit_eV_per_atom": -2.048, "band_gap_with_spin_orbit_eV": 0.0, "states_at_fermi_level_with_spin_orbit_per_eV_per_atom": null, "dimensions_of_bonding": 3, "is_polar": false, "nearest_neighbours_Å": {"Sb–O": 2.01, "Eu–O": 2.51}, "neighbours": {"Eu": "6 O at 2.51 Å [EuO₆ octahedron, angles 87 to 93°]", "Sb": "6 O at 2.01 Å [SbO₆ octahedron, angles 80 to 96°]", "O": "2 Sb at 2.01 Å (100° apart) and 1 Eu at 2.51 Å"}, "shortest_distances_of_other_pairs_Å": {"Sb–Sb": 3.07}, "lowest_mixture_of_other_formulas": [{"formula": "EuSbO4", "space_group": "P2_1/c", "share_of_atoms": 0.667, "formation_energy_eV_per_atom": -2.328, "structure_is_from": "the Materials Project"}, {"formula": "SbO2", "space_group": "C2/c", "share_of_atoms": 0.333, "formation_energy_eV_per_atom": -1.499, "structure_is_from": "the Materials Project"}], "energy_above_that_mixture_meV_per_atom": -4}, "notes_on_the_results": {"notes": ["Through its 6 O, Eu shares corners with 12 Sb. Through its 6 O, Sb shares edges with 3 Sb, and corners with 6 Eu.", "The formation energy is relative to distorted bcc Eu (antiferromagnetic in r²SCAN), rhombohedral Sb and O₂ molecules.", "The relaxed crystal is itself among the listed phases, one built by analogy with a form of SrSb₂O₆.", "The magnetic order is undecided, since the lowest states are too close to rank with confidence.", "Any gap is under 0.05 eV, as the valence and conduction bands touch or nearly do. r²SCAN puts europium's filled 4f states too high, which often closes a gap. In that functional the crystal's electrons nearly fill whole bands, so the real one may well be a semiconductor.", "No value is given for the states at the Fermi level or the Sommerfeld coefficient, since the states vary too steeply with energy there for an average to describe them."]}, "run_times": {"relaxation_and_ground_state": ["The learned potential PET-OMat, first guess at the structure, which DFT may not use (9 atoms): 7 s on 4 vCPUs (Intel Xeon).", "r²SCAN single point, 3 runs (9 atoms, spin-polarised): from 7 s (81 k-points) to 20 s (150 k-points, light settings) on 4 vCPUs, summing to 36 s.", "r²SCAN single point, 6 runs (spin-polarised): from 4 s (18 atoms, 150 k-points, light settings) to 86 s (36 atoms, 384 k-points) on 16 vCPUs, summing to 3.3 min.", "r²SCAN relaxation (9 atoms, 7×7×7 k-mesh, spin-polarised, 7 steps): 31 s on 16 vCPUs (AMD EPYC).", "r²SCAN single point, 5 runs (9 atoms, spin-polarised, light settings): from 17 s (300 k-points) to 56 s (384 k-points) on 4 vCPUs, summing to 2.6 min.", "r²SCAN single point, 2 runs (9 atoms, spin-polarised): 31 s (10×10×10 k-mesh) and 35 s (1,536 k-points) on 16 vCPUs.", "r²SCAN relaxation, 2 runs (9 atoms, spin-polarised): 20 s (300 k-points, 7 steps) and 40 s (672 k-points, 5 steps) on 16 vCPUs (AMD EPYC).", "r²SCAN single point with band energies (36 atoms, 384 k-points, bands at 168 k-points, spin-polarised): 2.2 min on 16 vCPUs (AMD EPYC).", "r²SCAN single point with density of states (36 atoms, 45 k-points, 360-point k-mesh for the density of states, spin-polarised): 58 s on 16 vCPUs (AMD EPYC).", "r²SCAN+SOC single point with density of states (36 atoms, 45 k-points, 360-point k-mesh for the density of states): 19 min on 16 vCPUs (AMD EPYC).", "Together these used 7.8 vCPU-hours."]}}